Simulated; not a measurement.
{"formula": "Mg3IrPd2Ga3", "space_group": "P-62m", "property": "orbital make-up of the electronic states", "method": {"name": "r²SCAN, with Löwdin's projections of the states", "program": "our DFT code", "known_error": "In our tests on 61 crystals, our DFT code and VASP agreed within 0.05 eV on a centre and 1 point on a share nine times in ten, but another choice of orbitals often changes a share by 10 to 60% of itself, and typically moves a centre by 0.1 eV, or by 0.3 for an early metal's d and 0.7 for a metal's p."}, "notes": ["Our DFT code projects the states on free atoms' orbitals, made orthogonal by Löwdin's method, and our own script averages over energy, so counts and shares are approximate.", "A shell's centre is the mean energy of the middle 80% of its filled states, over all its element's atoms, and its marks are the means around their 10% and 90% points. Its count includes its share of the bonds, so a formally empty shell has one too.", "Energies are from the Fermi level, and states are counted down to −12 eV, or −17 for Ga 4s and Ga 4p. A shell may have gaps between its marks, so its centre is a mean and needn't be a level. Weight in a distant band can pull a mark far out, and the centre too.", "Densities of states are of both spins, and are converged to about 5%, except beside narrow peaks and in dips. Those at the Fermi level are averaged over about 0.1 eV, so beside a steep edge they take in its tail.", "The rest of the states lies in shells that aren't named, such as most elements' outer s, or in no orbital, as between the atoms. Most metals' empty p shells aren't projected on, so their neighbours' counts and shares take in part of that weight.", "These states are calculated without spin–orbit coupling, which would split Ir 5d."], "values": {"filled_shells": {"Ir 5d": {"electrons_per_atom": 8.2, "centre_eV": -3.05, "lower_mark_eV": -5.3, "upper_mark_eV": -1.4}, "Pd 4d": {"electrons_per_atom": 9.5, "centre_eV": -3.37, "lower_mark_eV": -4.5, "upper_mark_eV": -2.2}, "Ga 4s": {"electrons_per_atom": 1.3, "centre_eV": -6.66, "lower_mark_eV": -9.1, "upper_mark_eV": -1.6}, "Ga 4p": {"electrons_per_atom": 2.6, "centre_eV": -3.41, "lower_mark_eV": -6.9, "upper_mark_eV": -0.5}}, "states_at_the_fermi_level_per_eV_per_atom": 0.31, "mean_states_per_eV_per_atom_in_ranges_from_the_fermi_level": {"−1.5 to 0 eV": 0.37, "−0.3 to 0 eV": 0.35, "0 to 0.3 eV": 0.36, "0 to 1.5 eV": 0.32}, "shares_at_the_fermi_level_percent": {"Ga 4p": 40, "Ir 5d": 19, "Pd 4d": 9, "Ga 4s": 7, "the rest": 26}, "states_at_the_fermi_level_per_eV_per_atom_of_its_element": {"Ir 5d": 0.53, "Pd 4d": 0.12, "Ga 4s": 0.065, "Ga 4p": 0.38}}, "structure": {"cell": {"a": 7.292, "c": 3.138}, "sites": [["Mg", "3f", 0.3857, 0, 0], ["Ir", "1a", 0, 0, 0], ["Pd", "2d", "1/3", "2/3", 0.5], ["Ga", "3g", 0.7192, 0, 0.5]], "relaxed_in": "r²SCAN", "starting_structure": "a calculated one from the Alexandria database"}, "ground_state": {"method": "r²SCAN", "program": "our DFT code", "energy_above_hull_meV_per_atom": 46, "magnetic_order": "none"}, "notes_on_the_results": {"notes": ["Within 1.5 eV of the Fermi level the density of states, per eV and atom and averaged over about 0.1 eV, is highest (0.47) at −0.55 eV. Within 1.5 eV of the Fermi level it is lowest (0.21) at +0.60 eV."]}, "run_times": {"this_property": ["Our DFT code, r²SCAN single point with density of states (9 atoms, 396 k-points, 2,541-point k-mesh for the density of states): 23 s on 16 vCPUs (AMD EPYC)."]}}